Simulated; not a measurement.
{"material": "amorphous Si₆₄C₂₆N₁₀ at 2.417 g/cm³", "nominal_atomic_percent": {"C": 26.0, "N": 10.0, "Si": 64.0}, "how_its_cells_were_made": "Learned potentials (NEPs) cooled 6 melts of about 100 atoms (starting temperature 3000 to 3500 K) at 7.7 to 29 K/ps, at the stated density. Of several coolings of each, the amorphous one of lowest energy was annealed by the learned potential PET-MAD. The amorphous ones were 4 from the NEP fitted to PBEsol. VASP, in r²SCAN+rVV10 without spin, then relaxed each glass's atoms at 0 K. Springs hindered gas molecules from forming while it was hot. The density is an input. So fast a quench leaves far more dangling bonds than a real film has, and the composition may really crystallise or unmix.", "cell": "Number 1 of 4. One cell's values scatter about the glass's.", "atoms_in_the_cell": {"C": 26, "N": 10, "Si": 64}, "structure": {"method": "A learned potential's quench, last relaxed in r²SCAN+rVV10 by our DFT code.", "cubic_cell_side_angstrom": 11.562, "positions_angstrom": {"C": [[1.55, 8.11, 2.83], [7.78, 4.91, 10.62], [4.62, 7.22, 2.39], [7.32, 8.16, 1.77], [10.25, 8.49, 2.45], [1.81, 10.72, 4.49], [2.97, 6.64, 9.85], [2.23, 5.69, 1.0], [8.66, 3.02, 0.7], [7.84, 3.65, 7.57], [1.18, 3.0, 4.08], [0.99, 5.2, 5.87], [10.83, 2.77, 6.55], [11.45, 5.65, 2.97], [3.2, 1.06, 9.57], [1.5, 4.06, 8.69], [0.85, 7.17, 7.81], [11.06, 0.63, 4.37], [0.02, 5.63, 10.98], [4.32, 10.36, 11.11], [2.83, 5.53, 3.9], [5.88, 7.22, 10.89], [0.54, 8.29, 11.41], [5.3, 4.88, 8.84], [0.29, 3.13, 1.3], [9.71, 3.2, 3.53]], "N": [[8.99, 5.71, 1.79], [3.41, 5.85, 7.01], [10.04, 3.91, 9.14], [11.1, 7.64, 5.24], [0.49, 10.73, 1.65], [6.38, 5.34, 1.65], [2.47, 7.98, 5.51], [9.85, 5.58, 6.69], [7.66, 6.62, 8.61], [9.05, 7.5, 11.23]], "Si": [[3.78, 0.37, 7.86], [8.05, 1.91, 8.41], [9.26, 0.28, 4.78], [7.71, 6.76, 10.32], [8.86, 11.3, 1.15], [10.03, 1.03, 7.08], [0.48, 5.07, 1.21], [11.06, 2.46, 4.69], [2.51, 2.6, 5.36], [8.03, 8.0, 5.54], [11.43, 7.46, 3.54], [3.53, 9.56, 8.22], [5.32, 1.35, 1.14], [0.4, 8.98, 1.59], [3.44, 4.44, 0.12], [6.7, 7.47, 7.39], [7.61, 1.69, 1.62], [10.12, 2.91, 1.79], [10.31, 8.97, 6.14], [9.67, 4.01, 7.43], [9.69, 5.12, 3.3], [8.68, 5.78, 5.35], [5.66, 9.09, 10.5], [0.53, 9.82, 10.26], [11.37, 6.39, 6.43], [8.98, 7.45, 1.45], [5.45, 5.59, 3.06], [0.2, 11.02, 5.81], [5.88, 9.52, 8.23], [11.18, 11.47, 0.23], [1.66, 6.72, 11.09], [10.67, 7.25, 10.62], [2.56, 6.24, 5.59], [6.99, 4.1, 5.89], [2.74, 10.75, 10.11], [1.1, 4.81, 4.09], [1.53, 2.25, 2.44], [2.23, 5.89, 8.4], [0.0, 4.13, 9.85], [5.98, 7.04, 1.14], [5.08, 5.56, 7.22], [7.08, 4.89, 8.86], [9.09, 10.04, 3.14], [1.05, 3.59, 6.92], [4.88, 0.59, 10.45], [0.44, 2.2, 11.22], [0.86, 0.08, 3.12], [2.41, 0.36, 5.87], [4.61, 5.9, 10.19], [8.05, 2.3, 3.97], [2.52, 9.06, 4.13], [4.69, 9.0, 3.14], [8.77, 3.36, 10.3], [3.75, 2.91, 1.86], [2.41, 2.81, 10.01], [6.14, 0.36, 8.39], [7.13, 9.77, 0.71], [7.84, 4.73, 0.87], [1.81, 8.59, 6.99], [7.08, 8.85, 3.53], [2.8, 6.68, 2.44], [4.97, 10.58, 1.34], [3.97, 4.03, 3.95], [11.1, 8.35, 8.53]]}}, "density": {"method": "It's an input.", "g_per_cm3": 2.42}, "pressure": {"method": "The static pressure at that density, in r²SCAN+rVV10 by our DFT code.", "known_error": "It was within 1.5 GPa of VASP's in 19 films. It depends on the quench, and isn't a prediction of a deposited film's stress.", "gpa": -3.3}, "thermal_conductivity": {"method": "Calculated by the harmonic theory of Allen and Feldman, in r²SCAN+rVV10 without spin, by our plane-wave PAW DFT code. That relaxed the cell's atoms again at its volume, to 0.003 eV/Å, and found its force constants by perturbation theory, at 500 eV and the k-point (¼, ¼, ¼). They were interpolated to 4×4×4 wavevectors. The long-ranged forces of the Born charges are left out in this cell, where the filled and empty levels at that k-point, which may be a defect's, lie within 0.5 eV, and the levels there are smeared by 0.05 eV. A mode's diffusivity sums its couplings to the others by the heat flux, and we gave that sum's delta function a Gaussian's standard deviation of 1.4 meV, which is four spacings of the lower half of the modes. The modes have Bose–Einstein statistics, and the structure is frozen at every temperature. Anharmonicity, the long free paths of sound waves, any electrons' heat and a film's interfaces are left out.", "known_error": "It failed its check, and can read far too low. For 17 films of silicon nitride, silicon and carbon at room temperature, it gave a median 0.7 of the measured value, and 0.4 to 1.0 for eight in ten. It told them apart no better than one constant does. Hydrogenated silicon came out at a third of the measured value, and a bulk diamond-like carbon at under a tenth. Three carbon films read 0.8 to 1.5 at room temperature, and 0.4 to 0.9 at 100 K.", "cautions": ["Some of these results are doubtful; see the notes after them."], "at_300_k_w_per_m_k": 0.807, "along_x_y_and_z_at_300_k_w_per_m_k": [0.775, 0.766, 0.88], "by_temperature_w_per_m_k": {"100 K": 0.384, "150 K": 0.565, "200 K": 0.681, "250 K": 0.757, "300 K": 0.807, "400 K": 0.866, "500 K": 0.898, "600 K": 0.917}, "notes_on_the_results": {"cautions": ["In this cell, halving or doubling the Gaussian changes the value at 100 K by 13%."]}}, "notes_on_the_results": {"remarks": ["2 of the 6 melts ended with crystallites or stacked layers, and are left out."]}, "run_times": ["r²SCAN+rVV10 relaxation, perturbation theory and Allen–Feldman sums in our DFT code (100 atoms): 585 s on 16 vCPUs (AMD EPYC)."]}